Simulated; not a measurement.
{"property": "hyperfine couplings of a paramagnetic defect, as ESR and ENDOR would see them", "host": "monoclinic ZrO₂", "formula": "ZrO2", "defect": "Sr on a site of Zr next to a vacancy of O", "symbol": "Sr_Zr–v_O", "charge": 1, "spin_S": "1/2", "lies_on": "site 2 of O's 2 kinds (3 Zr at a mean 2.09 Å in the crystal)", "method": "Every coupling is calculated by DFT, and not measured, in the plane-wave PAW program VASP 6.6.1 (a patched build), with the tensors as in Szász, Hornos, Marsman and Gali (Phys. Rev. B 88, 075202). Each is under its method's name: the screened hybrid HSE06; DD-PBE0, an unscreened hybrid with a share of 1/ε∞ = 0.206 of exact exchange (with ε∞ from r²SCAN in our DFT code); the meta-GGA r²SCAN; or the GGA PBEsol. With less exact exchange a trapped carrier tends to spread further. The cell has 144 sites, on r²SCAN's lattice from our DFT code, with the Γ point alone, a cutoff of 400 eV and the PAW files O, Sr_sv_GW and Zr_sv_GW. The starting structure and the spin came from an earlier search over sites, shapes and spins, in r²SCAN and HSE06 in our DFT code. HSE06 relaxed it at that spin, aiming at forces under 0.05 eV/Å. Each method was then made self-consistent at that one structure and spin, from HSE06's orbitals. The contact term includes VASP's perturbative term for the core's polarisation at O, which VASP finds with a GGA's potential in every method. It leaves out the frozen core's polarisation at Sr and Zr. The calculation is scalar-relativistic, with no spin–orbit coupling, and so has no g shift and no orbital term. It has no vibrations either. Nuclear spins, moments and abundances are from EasySpin's table, after Stone (IAEA INDC(NDS)-0658 and 0650).", "lab_check": "For nuclei other than transition-metal guests' own, the method passed its check against 73 measured couplings of 45 centres: HSE06's median error in a coupling's size was 7%, with 65 within 30%. DD-PBE0's was 7%, r²SCAN's 10% and PBEsol's 19%. HSE06's median error in 16 measured quadrupole couplings' sizes was 8%, and 58 of 71 centres had the point group of their source's model. Signs weren't checked, and many of the measured values were read from abstracts or from others' tables. Another 8 measured centres have no finished calculation.", "known_error": "In tests in HSE06 on a few centres, the largest coupling of the atom with the most spin changed by up to 7% in a cell twice as large (5 centres, in SiC, AlN, Si₃N₄ and HfO₂), by up to 3% with a higher cutoff and finer grids (9 centres), and by under 1% when relaxed further (10). In the first two of those tests, weaker couplings changed by up to 11% and 6%. All of those were at the Γ point. For five more centres in smaller cells of InGaZnO₄, In₂O₃ and ZnO, three of them at a mean-value point, the higher cutoff and finer grids changed none by over 4%. In narrower gaps the spin reaches further, and the errors are larger: for Se⁺ in Si, in PBEsol, 512 sites on a mesh changed the nearest Si's coupling by about 20%, and a weaker one by over a factor of two. Each PAW file was tested on a few small radicals or free ions, against all-electron X2C in PySCF in the same functional, with the coupling's operator by our own code. Each isotope below has VASP's error in a for the worst test with s-like spin, and for the worst with pure p or d spin, whose a comes from polarisation alone, where there was such a test. Those errors are percentages of the all-electron HSE06 value, and a positive one lies on the side away from zero. With p or d spin, much of r²SCAN's and PBEsol's difference from HSE06 in a is this error in the core's treatment, so b and the atoms' spins compare the functionals more fairly. The field gradients weren't tested in that way. Quadrupole couplings of B, Zn, Ga, Ge and In may be somewhat off. Searching 61 defects again, with three times the random moves, found a lower state at 7 of their 183 stable charges (4%).", "definitions": "Couplings are for H = S·A·I, with the state's whole spin S, and include the sign of the isotope's magnetic moment. The isotropic part a is the contact term. The axial part b is half of the dipolar principal value of largest size, so an axial tensor has a + 2b along its axis and a − b across it. At g = 2, 28.0 MHz splits a line by 1 mT. Vzz is the electric field gradient's principal value of largest size, and η is |Vxx − Vyy|/|Vzz|. In the methods other than HSE06, b and Vzz are from the principal values whose axes lie nearest to HSE06's. An atom's spin is the net spin, in electrons, of all the space that is nearer to it than to any other atom, so a vacancy's is shared among its neighbours. The parts by angular momentum are those within its PAW sphere, which misses much of a diffuse orbital and can take in some of a neighbour's. Places are in Å from the defect's middle. They and the axes are in the Cartesian frame of the primitive cell below. A small v is a vacancy.", "notes": ["In the search this charge was never the lowest, at any Fermi level in the gap, so it would be seen only out of equilibrium, as after light or irradiation.", "A small a of Zr is rough, and wasn't used in finding the point group. The couplings were calculated with VASP's fine grid doubled. "], "structure_in_HSE06": {"in_words": "One Sr lies on a 7-fold site of Zr, with 7 O at 2.29 to 3.01 Å. A 3-fold site of O is empty, 1.87 Å from the Sr.", "atoms_as_element_x_y_z_spin": ["Sr 0.80 -0.44 0.20 0.00", "O -2.73 0.86 -0.98 0.00", "Zr -2.09 2.13 0.61 0.00", "O -0.35 -2.30 0.88 0.00", "Zr -1.59 -0.33 -2.30 0.00", "O -1.03 1.02 2.09 0.00", "O 1.96 1.03 1.70 0.20", "O 0.06 -1.32 -1.91 0.00", "O 2.15 1.06 -1.19 0.00", "O 2.08 -1.78 1.84 0.00", "O 2.56 -1.81 -0.98 0.00", "O -0.20 2.91 0.70 0.00", "O -0.37 1.29 -2.77 0.00", "O -2.64 -1.80 -0.93 0.00", "O 4.09 1.12 2.39 0.74"]}, "spin_on_all_atoms_by_element": {"HSE06": {"O": 1.03, "Sr": 0.0, "Zr": -0.04}, "DD-PBE0": {"O": 1.03, "Sr": 0.01, "Zr": -0.03}, "r²SCAN": {"O": 1.03, "Sr": 0.01, "Zr": -0.04}, "PBEsol": {"O": 1.02, "Sr": 0.01, "Zr": -0.03}}, "isotopes": {"⁸⁷Sr": {"I": "9/2", "γ/2π_MHz/T": -1.851, "Q_barn": 0.305, "natural_abundance_percent": 7.0, "tests_on_radicals": {"with s-like spin": {"all_electron_a_in_HSE06_MHz": -405, "VASP's_error_percent": {"HSE06": -2, "r²SCAN": 24, "PBEsol": -1}}, "VASP's_error_in_b_in_HSE06_percent": 8}}, "¹⁷O": {"I": "5/2", "γ/2π_MHz/T": -5.774, "Q_barn": -0.0256, "natural_abundance_percent": 0.038, "tests_on_radicals": {"with s-like spin": {"all_electron_a_in_HSE06_MHz": -275, "VASP's_error_percent": {"HSE06": 3, "r²SCAN": 15, "PBEsol": 6}}, "with pure p spin": {"all_electron_a_in_HSE06_MHz": -58.8, "VASP's_error_percent": {"HSE06": 5, "r²SCAN": 69, "PBEsol": 19}}, "VASP's_error_in_b_in_HSE06_percent": 2}}, "⁹¹Zr": {"I": "5/2", "γ/2π_MHz/T": -3.975, "Q_barn": -0.176, "natural_abundance_percent": 11.22, "tests_on_radicals": {"with pure d spin": {"all_electron_a_in_HSE06_MHz": 241, "VASP's_error_percent": {"HSE06": 16, "r²SCAN": 58}}, "with s-like spin": {"all_electron_a_in_HSE06_MHz": -255, "VASP's_error_percent": {"HSE06": -12, "r²SCAN": -9, "PBEsol": -10}}, "VASP's_error_in_b_in_HSE06_percent": 0}}}, "about_the_shells": "No symmetry was imposed on the runs. The approximate point group has those of the crystal's operations that keep the nearby atoms within 0.07 Å (0.2 Å in a flexible network, if its bonds match), and the main spins and their couplings within 15%, in HSE06 or on a mesh if one was run. Spins and tensors are averaged over it, since the supercell and its k-point often have less symmetry than the defect. Where they split like nuclei by more than that, the group found is too low. A shell is the nuclei of one element that lie about as far from the defect's middle and whose principal values match within about 5% of the largest, by symmetry or by chance. Its values are their mean, and its place, neighbours and axis are those of one of them. Only the defect's own atoms, those with the most spin and the most strongly coupled are given, and none that lies nearly as close to the defect's image in the next cell. The values are for one frozen structure, whose spin can be gathered on fewer atoms than ESR finds. A real centre that hops or tunnels between like distortions shows their average, and one on another of the host's sites may differ.", "approximate_point_group": "C1", "shells": [{"nucleus": "⁸⁷Sr", "count": 1, "role": "the defect's own", "place_Å": "0.80 -0.44 0.20", "from_the_nearest_atom_with_the_most_spin_Å": 4.24, "neighbours": "7 O at 2.29 to 3.01 Å", "spin_on_each_atom": {"HSE06": 0.004, "DD-PBE0": 0.005, "r²SCAN": 0.005, "PBEsol": 0.006}, "spin_in_its_sphere_in_HSE06": {"s": 0.001, "p": 0.003, "d": 0.002, "f": 0.001}, "isotropic_a_MHz": {"HSE06": -3.31, "DD-PBE0": -3.38, "r²SCAN": -4.69, "PBEsol": -2.12}, "axial_b_MHz": {"HSE06": -1.58, "DD-PBE0": -1.71, "r²SCAN": -1.96, "PBEsol": -2.31}, "principal_values_in_HSE06_MHz": [-6.47, -1.73, -1.72], "axis_of_b_in_HSE06": "0.42 0.65 0.63", "quadrupole_coupling_eQVzz/h_MHz": {"HSE06": 116, "DD-PBE0": 116, "r²SCAN": 118, "PBEsol": 109}, "η_in_HSE06": 0.51}, {"nucleus": "¹⁷O", "count": 1, "role": "the one with the most spin in HSE06", "place_Å": "4.09 1.12 2.39", "neighbours": "3 Zr at 2.17 to 2.34 Å and 1 O at 2.24 Å", "spin_on_each_atom": {"HSE06": 0.743, "DD-PBE0": 0.721, "r²SCAN": 0.67, "PBEsol": 0.551}, "spin_in_its_sphere_in_HSE06": {"s": 0.011, "p": 0.61}, "isotropic_a_MHz": {"HSE06": -43.0, "DD-PBE0": -39.0, "r²SCAN": -82.3, "PBEsol": -24.0}, "core's_part_of_a_in_HSE06_MHz": 97.0, "axial_b_MHz": {"HSE06": -113, "DD-PBE0": -110, "r²SCAN": -103, "PBEsol": -82.6}, "principal_values_in_HSE06_MHz": [-269, 70.2, 69.8], "axis_of_b_in_HSE06": "0.86 -0.50 0.03", "quadrupole_coupling_eQVzz/h_MHz": {"HSE06": -13.1, "DD-PBE0": -12.7, "r²SCAN": -11.6, "PBEsol": -8.93}, "η_in_HSE06": 0.22}, {"nucleus": "¹⁷O", "count": 1, "place_Å": "1.96 1.03 1.70", "from_the_nearest_atom_with_the_most_spin_Å": 2.24, "neighbours": "3 Zr at 2.10 to 2.19 Å, 1 O at 2.24 Å and 1 Sr at 2.40 Å", "spin_on_each_atom": {"HSE06": 0.196, "DD-PBE0": 0.207, "r²SCAN": 0.214, "PBEsol": 0.218}, "spin_in_its_sphere_in_HSE06": {"s": 0.005, "p": 0.173}, "isotropic_a_MHz": {"HSE06": -32.8, "DD-PBE0": -31.1, "r²SCAN": -41.3, "PBEsol": -22.0}, "core's_part_of_a_in_HSE06_MHz": 28.5, "axial_b_MHz": {"HSE06": -33.5, "DD-PBE0": -35.0, "r²SCAN": -35.8, "PBEsol": -34.5}, "principal_values_in_HSE06_MHz": [-99.9, 0.76, 0.59], "axis_of_b_in_HSE06": "0.83 0.27 0.48", "quadrupole_coupling_eQVzz/h_MHz": {"HSE06": -2.5, "DD-PBE0": -2.71, "r²SCAN": -2.76, "PBEsol": -2.75}, "η_in_HSE06": 0.53}, {"nucleus": "⁹¹Zr", "count": 1, "place_Å": "2.70 -0.34 3.20", "from_the_nearest_atom_with_the_most_spin_Å": 2.17, "neighbours": "7 O at 2.04 to 2.19 Å", "spin_on_each_atom": {"HSE06": -0.015, "DD-PBE0": -0.015, "r²SCAN": -0.015, "PBEsol": -0.011}, "spin_in_its_sphere_in_HSE06": {"s": -0.003, "p": -0.001, "d": -0.011}, "isotropic_a_MHz": {"HSE06": 13.2, "DD-PBE0": 12.8, "r²SCAN": 12.0, "PBEsol": 9.82}, "axial_b_MHz": {"HSE06": -0.76, "DD-PBE0": -0.74, "r²SCAN": -0.71, "PBEsol": -0.62}, "principal_values_in_HSE06_MHz": [14.4, 13.5, 11.7], "axis_of_b_in_HSE06": "0.49 0.23 0.84", "quadrupole_coupling_eQVzz/h_MHz": {"HSE06": -26.0, "DD-PBE0": -25.6, "r²SCAN": -24.2, "PBEsol": -23.1}, "η_in_HSE06": 0.25}, {"nucleus": "⁹¹Zr", "count": 1, "place_Å": "3.26 2.03 0.40", "from_the_nearest_atom_with_the_most_spin_Å": 2.34, "neighbours": "7 O at 2.02 to 2.38 Å", "spin_on_each_atom": {"HSE06": -0.01, "DD-PBE0": -0.01, "r²SCAN": -0.01, "PBEsol": -0.008}, "spin_in_its_sphere_in_HSE06": {"s": -0.003, "d": -0.008}, "isotropic_a_MHz": {"HSE06": 11.4, "DD-PBE0": 11.4, "r²SCAN": 10.0, "PBEsol": 10.2}, "axial_b_MHz": {"HSE06": -0.93, "DD-PBE0": -0.96, "r²SCAN": -1.1, "PBEsol": -1.16}, "principal_values_in_HSE06_MHz": [12.5, 12.1, 9.54], "axis_of_b_in_HSE06": "0.76 0.05 0.65", "quadrupole_coupling_eQVzz/h_MHz": {"HSE06": -35.8, "DD-PBE0": -35.7, "r²SCAN": -35.2, "PBEsol": -35.1}, "η_in_HSE06": 0.71}, {"nucleus": "¹⁷O", "count": 1, "place_Å": "4.46 -1.34 3.44", "from_the_nearest_atom_with_the_most_spin_Å": 2.7, "neighbours": "3 Zr at 2.04 to 2.11 Å", "spin_on_each_atom": {"HSE06": 0.019, "DD-PBE0": 0.02, "r²SCAN": 0.025, "PBEsol": 0.033}, "spin_in_its_sphere_in_HSE06": {"s": 0.001, "p": 0.017}, "isotropic_a_MHz": {"HSE06": -4.19, "DD-PBE0": -3.93, "r²SCAN": -5.06, "PBEsol": -3.03}, "core's_part_of_a_in_HSE06_MHz": 2.84, "axial_b_MHz": {"HSE06": -3.68, "DD-PBE0": -3.84, "r²SCAN": -4.65, "PBEsol": -5.47}, "principal_values_in_HSE06_MHz": [-11.6, -0.52, -0.48], "axis_of_b_in_HSE06": "0.03 0.88 -0.48", "quadrupole_coupling_eQVzz/h_MHz": {"HSE06": -0.79, "DD-PBE0": -0.76, "r²SCAN": -0.67, "PBEsol": -0.64}, "η_in_HSE06": 0.86}, {"nucleus": "¹⁷O", "count": 1, "place_Å": "6.75 0.85 1.49", "from_the_nearest_atom_with_the_most_spin_Å": 2.82, "neighbours": "4 Zr at 2.17 to 2.27 Å", "spin_on_each_atom": {"HSE06": 0.019, "DD-PBE0": 0.02, "r²SCAN": 0.024, "PBEsol": 0.028}, "spin_in_its_sphere_in_HSE06": {"s": 0.001, "p": 0.017}, "isotropic_a_MHz": {"HSE06": -4.22, "DD-PBE0": -3.91, "r²SCAN": -5.04, "PBEsol": -2.27}, "core's_part_of_a_in_HSE06_MHz": 2.76, "axial_b_MHz": {"HSE06": -3.56, "DD-PBE0": -3.69, "r²SCAN": -4.3, "PBEsol": -4.59}, "principal_values_in_HSE06_MHz": [-11.3, -0.67, -0.64], "axis_of_b_in_HSE06": "0.97 0.09 -0.24", "quadrupole_coupling_eQVzz/h_MHz": {"HSE06": -0.87, "DD-PBE0": -0.87, "r²SCAN": -0.93, "PBEsol": -0.91}, "η_in_HSE06": 0.85}, {"nucleus": "⁹¹Zr", "count": 1, "place_Å": "5.76 2.46 2.74", "from_the_nearest_atom_with_the_most_spin_Å": 2.17, "neighbours": "7 O at 2.03 to 2.26 Å", "spin_on_each_atom": {"HSE06": -0.006, "DD-PBE0": -0.006, "r²SCAN": -0.007, "PBEsol": -0.005}, "spin_in_its_sphere_in_HSE06": {"s": -0.001, "p": 0.001, "d": -0.007}, "isotropic_a_MHz": {"HSE06": -1.08, "DD-PBE0": -1.72, "r²SCAN": -0.45, "PBEsol": 0.38}, "axial_b_MHz": {"HSE06": -2.48, "DD-PBE0": -2.59, "r²SCAN": -2.7, "PBEsol": -2.76}, "principal_values_in_HSE06_MHz": [-6.04, 1.48, 1.31], "axis_of_b_in_HSE06": "0.72 0.60 0.35", "quadrupole_coupling_eQVzz/h_MHz": {"HSE06": 15.5, "DD-PBE0": 15.3, "r²SCAN": 14.5, "PBEsol": 13.4}, "η_in_HSE06": 0.81}], "agreement_between_methods": {"about": "Each is against HSE06. The overlap is 1 − Σ|s − s′|/Σ(|s| + |s′|) over all atoms, and is 1 where their spins are the same. The counts and the mean are over the shells above that have a principal value of 5 MHz or more in HSE06, and the mean is of the changes' sizes, in the principal value whose axis lies nearest to that of HSE06's largest. DD-PBE0 has nearly HSE06's share of exact exchange in this host, so their agreement is little test.", "DD-PBE0": {"overlap_of_the_atoms'_spins": 0.98, "shells_with_the_same_sign_of_a": "8 of 8", "same_strongest_shell": true, "mean_change_in_the_largest_principal_value_percent": 4}, "r²SCAN": {"overlap_of_the_atoms'_spins": 0.93, "shells_with_the_same_sign_of_a": "8 of 8", "same_strongest_shell": true, "mean_change_in_the_largest_principal_value_percent": 15}, "PBEsol": {"overlap_of_the_atoms'_spins": 0.82, "shells_with_the_same_sign_of_a": "7 of 8", "same_strongest_shell": true, "mean_change_in_the_largest_principal_value_percent": 14}}, "host_crystal": {"space_group": "P2_1/c", "primitive_cell_Å": ["5.1534 0.0000 -0.0098", "0.0000 5.2249 0.0000", "-0.8617 0.0000 5.2606"], "supercell_matrix": [[-1, -2, -1], [1, -2, 1], [-2, 1, 1]], "nearest_image_Å": 12.5}, "run_times": ["a rough start in PBEsol or PBEsol+U, an HSE06 relaxation, and the couplings in HSE06 and then in the three other methods, in VASP (143 atoms): 10,221 s on 16 vCPUs (AMD EPYC)."]}